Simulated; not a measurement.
{"formula": "Ca2AcBiO6", "space_group": "R3", "property": "electric field gradients and quadrupole couplings", "method": {"name": "r²SCAN", "program": "dft", "known_error": "In our tests on 74 crystals, 83 quadrupole couplings of various elements lay typically 10% from the measured ones, and within 25% four times in five, though small ones can be far off."}, "notes": ["The gradients are for atoms at rest. Vzz is the tensor's principal value of largest size. A coupling is the size of eQVzz/h, for the isotope's tabulated quadrupole moment Q (Stone, IAEA, INDC(NDS)-0833, 2021, and for Bi arXiv:2503.19488). A site's number counts its element's sites in the structure's order. The gradients are calculated with harder PAW data than usual, which can change the gradients at elements other than Bi by about a tenth.", "Spin–orbit coupling is left out, which can move the gradients at and beside Bi. In our tests it moved some heavy elements' by next to nothing, and Bi's in Bi₂Se₃ by over half.", "The remaining notes are on the crystal's structure and ground state.", "The gap in r²SCAN is typically 20 to 30% too narrow, by our tests."], "structure": {"cell": {"a": 5.919, "c": 15.51}, "sites": [["Ca", "3a", 0, 0, 0], ["Ca", "3a", 0, 0, 0.4924], ["Bi", "3a", 0, 0, 0.7031], ["Ac", "3a", 0, 0, 0.2196], ["O", "9b", 0.0137, 0.7346, 0.6115], ["O", "9b", 0.0348, 0.3308, 0.7686]], "relaxed_in": "r²SCAN", "starting_structure": "a calculated one from the Alexandria database"}, "values": {"sites": {"Ca1": {"Vzz_1e21_V_per_m2": 3.4, "asymmetry": 0.0, "isotope": "43Ca", "quadrupole_coupling_size_MHz": 3.35, "highest_NQR_line_MHz": 0.718}, "Ca2": {"Vzz_1e21_V_per_m2": 0.56, "asymmetry": 0.0, "isotope": "43Ca", "quadrupole_coupling_size_MHz": 0.556, "highest_NQR_line_MHz": 0.119}, "Bi": {"Vzz_1e21_V_per_m2": 1.76, "asymmetry": 0.0, "Vzz_axis": "along c", "isotope": "209Bi", "quadrupole_coupling_size_MHz": 18.0, "highest_NQR_line_MHz": 3.0}, "Ac": {"Vzz_1e21_V_per_m2": 23.6, "asymmetry": 0.0}, "O1": {"Vzz_1e21_V_per_m2": 8.18, "asymmetry": 0.21, "isotope": "17O", "quadrupole_coupling_size_MHz": 5.07, "highest_NQR_line_MHz": 1.51}, "O2": {"Vzz_1e21_V_per_m2": 10.7, "asymmetry": 0.1, "isotope": "17O", "quadrupole_coupling_size_MHz": 6.64, "highest_NQR_line_MHz": 1.99}}}, "ground_state": {"method": "r²SCAN", "program": "dft", "energy_above_hull_meV_per_atom": 46, "magnetic_order": "none"}, "notes_on_the_results": {"notes": ["By Löwdin's projections, Bi's p orbital along the axis of Vzz holds 0.56 electrons, and the two across it 0.57 each on average. These counts move charge from anions to cations, so they compare only between sites with like neighbours, and to about 0.03 electron. In our tests an imbalance of under 0.2 electron followed the gradient poorly."]}, "run_times": {"this_property": ["r²SCAN single point with electric field gradients (10 atoms, 320 k-points, 800 eV cutoff): 44 s on 4 vCPUs (Intel Xeon).", "r²SCAN single point (10 atoms, 320 k-points): 32 s on 4 vCPUs (Intel Xeon).", "Together these used 5.1 vCPU-minutes."]}}